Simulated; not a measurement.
{"material": "amorphous SiO₂/largely crystalline HfO₂ with an oxide layer of 75% W and 25% Ge", "family": "dipole layers between amorphous silica and largely crystalline hafnia", "design": {"dopant": "W", "codopant": "Ge", "share": 25}, "added_cations_1e14_per_cm2": {"Ge": 1.81, "W": 5.44}, "method": "Learned potentials made this structure. NEP89 quenched the two films, and PET-MAD relaxed them, and then, with every mass set to 25 u, melted the middle of the stack at 5000 K, held it at 3200 K for 4.5 ps, cooled it to 1400 K in 9 ps and then to 100 K, and relaxed it. r²SCAN at 500 eV (PAW, Γ point, dipole correction) then relaxed it for up to 12 steps, towards 0.12 eV/Å. Atoms tagged 0 stayed where the potentials put them, and those tagged 2 moved as one body. The undoped stacks' and crystalline oxides' values were calculated beforehand in the DFT code, with the same PAW files. A threshold shift is the vacuum step of a blank, which is the same stack with a layer of HfO₂, less this stack's.", "check_against_measurements": "This method missed its check: for six elements, differences between mean shifts were 0.32 V off, where 0.25 was allowed and predicting no change gives 0.44. That supports a large change's direction, and not its size. The other quantities are unchecked. No measured shift was compared for Ge. No measured shift was compared for W.", "limits": "There is no silicon channel, gate metal or fixed charge, and the layer was put at the interface by hand. The potentials have no explicit long-range electrostatics. PET-MAD's energies favour large dipoles more than r²SCAN's do, so it probably exaggerates differences between layers. The slab's free faces can set its gap. The melt's height is fixed by an assumed volume for each oxide, which the added thickness mostly repeats.", "note": "This is one small glass. Its step scatters from glass to glass by 0.6 to 1.2 V, depending on the layer, so only the mean of many is a prediction. A state's shares are as the DFT code divides it among the atoms, and another division would give other shares.", "zero_of_the_shifts": "The blank only adds HfO₂ to HfO₂, which should shift nothing, yet its vacuum step lies 0.26 ± 0.05 V from that of the stack with no layer, for an unknown cause. So the zero of these shifts is unsure by about that much, and those from the blank were mostly more negative than the measured ones.", "threshold_shift_of_all_cells_V": {"mean": -0.291, "standard_error": 0.09, "cells": 120, "mean_from_the_stack_with_no_layer": -0.028}, "r2SCAN": {"vacuum_step_hafnia_less_silica_eV": -1.2, "slab_gap_eV": 2.538, "highest_filled_state_shares": {"Si": 0.0, "O": 0.94, "Hf": 0.05, "W": 0.0, "Ge": 0.0}, "lowest_empty_state_shares": {"Si": 0.0, "O": 0.36, "Hf": 0.04, "W": 0.59, "Ge": 0.0}, "threshold_shift_V": -0.048, "largest_force_left_eV_per_angstrom": 0.43, "dopants": {"Ge": {"effective_coordination_number": 4.31, "oxygen_bond_angstrom": 1.787, "share_of_its_oxygens_on_Si": 0.11, "share_of_its_oxygens_on_Hf": 0.78}, "W": {"effective_coordination_number": 4.61, "oxygen_bond_angstrom": 1.852, "share_of_its_oxygens_on_Si": 0.1, "share_of_its_oxygens_on_Hf": 0.69}}, "Si_O_Si_bridges": 46, "oxygens_on_one_Si": 4, "O_O_bonds": 0}, "structure_from_the_learned_potentials": {"cell_angstrom": [10.5, 10.5, 30.0], "elements": "Si O O O O O O Si O Si O O Si O Si Si O O O O O O O Si O Si Si Si O Si O O Si O Si O O O Si Si O O O O O O Si Si O O O O O O Si Si O O O O O Si Si O O O O Si O Si O Si Hf O O Hf O O Hf Hf Hf O O Hf O O Hf O O O O O O Hf Hf O O Hf O O O O O O O O Hf O O Hf O O Hf Hf O O Hf O O O O O O Hf O Hf O O O Hf O O O Hf Hf Hf Hf O O O O O Hf Hf O O W W O O O W O O O Ge O O W O O O O O W O O Ge O O O O W O", "tags": "111010101010111010011001010101100011111010010110000111001101001101000001211112221112221121212212111211121112221221221211222121111212212121212222111111111111111111111111111111", "positions_angstrom": [[7.036, 4.042, 11.862], [2.492, 10.28, 11.23], [8.136, 3.099, 15.048], [4.388, 4.452, 5.997], [2.458, 7.581, 11.487], [7.135, 4.186, 5.93], [2.3, 2.443, 11.684], [8.097, 5.47, 6.305], [6.924, 2.466, 12.096], [2.338, 1.19, 5.741], [6.409, 1.385, 9.717], [5.652, 2.505, 7.374], [5.577, 7.316, 9.563], [7.042, 6.618, 9.717], [9.812, 5.058, 12.452], [0.326, 8.301, 8.366], [8.056, 8.189, 11.755], [5.387, 7.601, 7.974], [7.51, 8.94, 6.908], [6.977, 10.483, 11.879], [3.451, 5.589, 12.787], [2.685, 3.723, 7.709], [7.8, 0.941, 7.498], [1.431, 3.562, 10.864], [9.202, 10.196, 5.352], [6.219, 1.266, 11.314], [0.176, 9.542, 5.684], [3.162, 6.138, 11.276], [9.549, 5.746, 5.604], [3.174, 1.239, 11.016], [10.001, 6.452, 11.655], [5.148, 8.707, 5.712], [6.307, 1.23, 8.146], [0.181, 9.492, 7.298], [1.708, 8.898, 10.916], [5.748, 4.692, 12.599], [9.595, 8.04, 9.453], [4.417, 6.4, 10.259], [7.322, 5.191, 9.027], [5.132, 10.328, 5.969], [7.388, 4.161, 10.265], [1.743, 5.409, 5.769], [5.978, 4.854, 8.211], [2.24, 4.96, 10.618], [0.517, 6.892, 7.576], [3.361, 1.652, 9.445], [4.515, 4.733, 13.661], [0.481, 6.482, 6.002], [0.49, 7.967, 5.216], [2.345, 2.781, 5.283], [3.814, 0.568, 5.424], [5.749, 8.664, 10.444], [1.598, 8.7, 9.3], [0.072, 3.892, 11.647], [2.765, 4.144, 6.139], [6.256, 7.944, 6.644], [5.496, 8.669, 13.01], [4.717, 5.544, 15.098], [8.501, 5.274, 7.88], [4.645, 1.203, 11.65], [6.557, 0.323, 5.306], [7.849, 10.387, 6.237], [6.608, 8.93, 11.804], [0.21, 8.949, 11.568], [1.267, 0.123, 5.112], [1.068, 2.832, 9.445], [5.297, 0.058, 7.594], [2.272, 2.344, 8.454], [1.971, 1.234, 7.325], [5.749, 4.013, 6.82], [7.004, 6.656, 6.025], [9.524, 7.919, 11.101], [10.136, 2.216, 24.453], [7.166, 8.45, 19.002], [7.408, 3.905, 21.13], [0.728, 5.77, 20.795], [4.611, 2.301, 19.391], [3.739, 3.964, 24.88], [2.296, 7.463, 23.358], [4.887, 5.713, 24.446], [0.897, 2.36, 20.725], [8.816, 8.338, 17.006], [5.356, 10.173, 19.293], [10.135, 5.715, 24.462], [6.136, 5.714, 22.861], [6.178, 0.462, 24.827], [8.803, 3.985, 19.375], [1.145, 4.038, 17.213], [8.987, 7.466, 24.889], [1.576, 0.453, 21.048], [8.99, 0.472, 24.888], [5.615, 2.117, 16.294], [8.988, 3.964, 24.883], [4.885, 9.21, 24.452], [9.063, 7.645, 18.986], [0.886, 9.208, 22.877], [6.176, 8.872, 15.505], [7.534, 2.198, 16.847], [10.121, 4.036, 20.99], [0.93, 3.966, 24.826], [4.898, 4.071, 20.952], [6.259, 4.751, 17.196], [2.216, 5.641, 19.32], [3.414, 9.212, 23.064], [2.23, 7.353, 21.19], [7.405, 7.456, 21.309], [1.077, 1.774, 17.52], [8.666, 2.216, 23.064], [0.93, 0.465, 24.826], [7.552, 7.465, 23.355], [4.359, 0.541, 14.347], [3.738, 7.463, 24.879], [10.137, 9.214, 24.464], [6.276, 5.836, 20.714], [8.665, 9.217, 23.077], [3.41, 5.713, 23.063], [2.309, 8.819, 16.998], [0.893, 2.214, 22.871], [4.626, 5.732, 19.244], [7.116, 0.523, 21.222], [0.884, 5.718, 22.875], [3.417, 2.212, 23.07], [6.179, 3.97, 24.827], [1.031, 9.24, 20.037], [3.739, 0.461, 24.883], [6.239, 2.267, 20.631], [3.209, 8.334, 14.872], [10.194, 2.282, 19.123], [10.212, 6.01, 16.287], [7.553, 0.466, 23.36], [10.189, 5.559, 18.924], [8.664, 5.716, 23.074], [6.178, 7.46, 24.822], [6.31, 9.175, 20.706], [7.55, 3.966, 23.355], [6.011, 9.377, 17.586], [4.885, 2.213, 24.459], [4.136, 9.752, 16.668], [6.139, 2.22, 22.876], [4.055, 3.26, 14.148], [0.929, 7.465, 24.836], [6.139, 9.209, 22.87], [2.301, 3.963, 23.354], [2.302, 0.462, 23.356], [8.248, 4.755, 12.593], [10.252, 7.46, 20.695], [4.691, 9.269, 14.632], [9.366, 9.863, 16.179], [2.604, 1.818, 16.198], [8.815, 3.946, 17.238], [3.75, 4.174, 17.689], [4.818, 5.632, 16.961], [5.256, 7.318, 17.33], [7.696, 5.833, 15.196], [2.617, 6.568, 16.836], [4.126, 2.003, 15.393], [9.72, 9.517, 19.444], [4.93, 7.56, 20.819], [3.636, 3.821, 19.546], [7.53, 0.178, 17.026], [2.96, 8.486, 18.983], [2.184, 2.643, 19.14], [0.7, 7.691, 18.144], [8.759, 9.826, 14.599], [8.926, 4.705, 15.434], [1.538, 10.42, 18.211], [2.286, 3.916, 21.174], [3.47, 7.097, 19.898], [0.635, 9.41, 15.946], [7.751, 5.773, 19.358], [9.788, 1.234, 16.606], [7.333, 2.537, 18.912], [1.042, 5.801, 17.479], [10.214, 4.935, 14.031]]}, "structure_after_r2SCAN": {"cell_angstrom": [10.5, 10.5, 30.0], "elements": "Si O O O O O O Si O Si O O Si O Si Si O O O O O O O Si O Si Si Si O Si O O Si O Si O O O Si Si O O O O O O Si Si O O O O O O Si Si O O O O O Si Si O O O O Si O Si O Si Hf O O Hf O O Hf Hf Hf O O Hf O O Hf O O O O O O Hf Hf O O Hf O O O O O O O O Hf O O Hf O O Hf Hf O O Hf O O O O O O Hf O Hf O O O Hf O O O Hf Hf Hf Hf O O O O O Hf Hf O O W W O O O W O O O Ge O O W O O O O O W O O Ge O O O O W O", "tags": "111010101010111010011001010101100011111010010110000111001101001101000001211112221112221121212212111211121112221221221211222121111212212121212222111111111111111111111111111111", "positions_angstrom": [[7.276, 4.112, 11.806], [2.506, 10.271, 11.156], [9.018, 3.816, 15.013], [4.388, 4.452, 5.997], [2.522, 7.599, 11.547], [7.135, 4.186, 5.93], [2.495, 2.405, 11.711], [8.097, 5.47, 6.305], [6.861, 2.595, 12.083], [2.338, 1.19, 5.741], [6.448, 1.475, 9.696], [5.652, 2.505, 7.374], [5.648, 7.388, 9.566], [7.082, 6.635, 9.694], [10.026, 5.141, 12.293], [0.326, 8.301, 8.366], [8.166, 8.204, 11.736], [5.387, 7.601, 7.974], [7.51, 8.94, 6.908], [7.185, 10.589, 11.785], [3.835, 5.872, 12.907], [2.685, 3.723, 7.709], [7.8, 0.941, 7.498], [1.649, 3.558, 10.936], [9.202, 10.196, 5.352], [6.297, 1.327, 11.288], [0.176, 9.542, 5.684], [3.343, 6.223, 11.387], [9.549, 5.746, 5.604], [3.27, 1.182, 10.97], [9.996, 6.384, 11.277], [5.148, 8.707, 5.712], [6.307, 1.23, 8.146], [0.181, 9.492, 7.298], [1.756, 8.866, 10.906], [6.118, 5.058, 12.392], [9.547, 8.171, 9.374], [4.498, 6.508, 10.284], [7.34, 5.203, 9.011], [5.132, 10.328, 5.969], [7.59, 4.181, 10.216], [1.743, 5.409, 5.769], [5.978, 4.854, 8.211], [2.501, 4.943, 10.826], [0.517, 6.892, 7.576], [3.403, 1.637, 9.404], [5.077, 5.13, 13.622], [0.481, 6.482, 6.002], [0.49, 7.967, 5.216], [2.345, 2.781, 5.283], [3.814, 0.568, 5.424], [5.879, 8.748, 10.424], [1.62, 8.61, 9.298], [0.291, 3.877, 11.694], [2.765, 4.144, 6.139], [6.256, 7.944, 6.644], [5.827, 8.801, 13.06], [5.646, 5.936, 14.952], [8.501, 5.274, 7.88], [4.744, 1.047, 11.589], [6.557, 0.323, 5.306], [7.849, 10.387, 6.237], [6.786, 9.033, 11.75], [0.258, 8.89, 11.541], [1.267, 0.123, 5.112], [1.175, 2.883, 9.518], [5.297, 0.058, 7.594], [2.272, 2.344, 8.454], [1.971, 1.234, 7.325], [5.749, 4.013, 6.82], [7.004, 6.656, 6.025], [9.569, 7.924, 10.99], [11.447, 2.743, 24.326], [8.472, 8.985, 18.832], [8.682, 4.452, 21.03], [2.001, 6.241, 20.681], [5.78, 2.645, 19.436], [5.049, 4.492, 24.752], [3.606, 7.99, 23.231], [6.197, 6.24, 24.318], [2.13, 2.866, 20.632], [10.002, 9.008, 16.815], [6.511, 10.493, 19.092], [11.445, 6.242, 24.334], [7.447, 6.241, 22.734], [7.489, 0.99, 24.7], [10.028, 4.505, 19.278], [2.321, 4.397, 17.144], [10.297, 7.993, 24.761], [2.919, 1.005, 21.061], [10.3, 0.999, 24.76], [6.609, 2.512, 16.134], [10.298, 4.491, 24.756], [6.196, 9.738, 24.324], [10.375, 8.214, 18.801], [2.196, 9.735, 22.749], [7.142, 9.472, 15.258], [8.512, 2.887, 16.75], [11.38, 4.56, 20.891], [2.24, 4.494, 24.699], [6.164, 4.621, 20.757], [7.353, 5.007, 16.919], [3.43, 6.143, 19.188], [4.724, 9.739, 22.937], [3.526, 7.834, 21.104], [8.657, 7.982, 21.177], [2.063, 2.144, 17.433], [9.976, 2.743, 22.937], [2.24, 0.992, 24.699], [8.862, 7.992, 23.227], [5.234, 0.949, 14.279], [5.049, 7.99, 24.751], [11.448, 9.742, 24.336], [7.534, 6.366, 20.561], [9.975, 9.744, 22.95], [4.721, 6.241, 22.935], [3.249, 9.513, 17.034], [2.203, 2.741, 22.743], [5.839, 6.223, 19.0], [8.34, 1.042, 21.062], [2.195, 6.245, 22.747], [4.728, 2.739, 22.942], [7.49, 4.497, 24.699], [2.327, 9.756, 20.195], [5.049, 0.988, 24.755], [7.475, 2.814, 20.557], [3.847, 8.947, 15.023], [11.348, 2.756, 19.096], [11.55, 6.319, 15.973], [8.863, 0.993, 23.232], [11.46, 6.043, 18.768], [9.974, 6.243, 22.946], [7.489, 7.987, 24.695], [7.57, 9.683, 20.531], [8.86, 4.494, 23.227], [7.229, 9.77, 17.386], [6.196, 2.74, 24.331], [5.243, 10.083, 16.663], [7.45, 2.747, 22.748], [4.708, 3.662, 14.173], [2.239, 7.993, 24.709], [7.45, 9.736, 22.742], [3.611, 4.49, 23.226], [3.612, 0.989, 23.228], [8.55, 4.633, 12.586], [11.564, 7.937, 20.527], [5.464, 9.707, 14.685], [10.323, 10.635, 16.062], [3.643, 2.107, 16.229], [9.923, 4.566, 17.181], [4.974, 4.48, 17.602], [5.967, 6.041, 16.805], [6.595, 7.678, 17.068], [8.776, 6.612, 15.388], [3.938, 6.773, 16.779], [5.083, 2.423, 15.352], [11.033, 9.993, 19.415], [6.181, 8.04, 20.612], [4.85, 4.2, 19.406], [8.565, 0.77, 16.862], [4.0, 8.94, 18.926], [3.355, 3.104, 19.03], [1.842, 8.111, 17.699], [9.938, 10.559, 14.413], [9.917, 5.366, 15.414], [2.714, 10.967, 18.404], [3.542, 4.423, 21.058], [4.694, 7.553, 19.727], [1.699, 10.573, 16.128], [9.001, 6.311, 19.217], [10.645, 2.029, 16.578], [8.488, 3.121, 18.825], [2.287, 6.162, 17.314], [10.7, 5.495, 13.708]]}, "run_times": ["melt and quench of 2 cells with the learned potential PET-MAD, 64 runs (174 atoms): 2,269 to 6,109 s each on 4 vCPUs (AMD EPYC, Intel Xeon).", "r²SCAN relaxation, 127 runs (174 atoms): 127 to 1,361 s each on 16 vCPUs (AMD EPYC, Intel Xeon).", "HSE06 single point, 4 runs (174 atoms): 421 to 807 s each on 16 vCPUs (AMD EPYC, Intel Xeon)."]}